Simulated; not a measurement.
{"formula": "Sr(NO3)2", "space_group": "Pa-3", "property": "the elastic constants, and the bulk, shear and Young's moduli", "method": {"name": "small strains, starting from the crystal as relaxed in MS2", "program": "VASP 6.6.1", "run_in": "MS2", "as_run": ["VASP strained the relaxed crystal, in MS2."], "in_general": "The cell is strained slightly along each independent direction, its atoms are relaxed, and the elastic constants are read from the stresses, in the ground state's own method and magnetic order. The moduli are Hill's means for a dense polycrystal at 0 K. They say how a perfect crystal gives at first, and nothing of when it yields or breaks. Our DFT code, VASP or ABINIT gives the forces and stresses, and our own scripts fit the constants to them. Outside our DFT code they also relax the atoms, and they correct VASP's stress for its cutoff."}, "notes": ["VASP strained the relaxed crystal, in MS2."], "structure": {"cell": {"a": 7.794}, "sites": [["Sr", "4a", 0, 0, 0], ["N", "8c", 0.3412, 0.3412, 0.3412], ["O", "24d", 0.0274, 0.7299, 0.7808]], "relaxed_in": "MS2", "starting_structure": "a measured one from the Crystallography Open Database"}, "values": {"bulk_modulus_in_GPa": 35, "shear_modulus_in_GPa": 13, "Young's_modulus_in_GPa": 35}, "notes_on_the_results": {"notes": ["Elastic constants in GPa (atoms relaxed under strains of about 1%): C₁₁ = 45.8, C₁₂ = 29.5, C₄₄ = 18.4.", "A polycrystal, by Hill's mean: bulk modulus 35.0 GPa, shear modulus 13.3 GPa, Young's modulus 35.3 GPa, Poisson's ratio 0.33."]}, "run_times": {"this_calculation": ["The learned potential PET-OMat, finite-difference Hessian to precondition DFT's relaxation, 3 runs (36 atoms): 12 s each on 4 vCPUs (Intel Xeon), summing to 36 s.", "VASP, MS2 relaxation in a fixed cell for the elastic constants, 3 runs (36 atoms, 54 k-points): from 7.2 min (2 steps) to 26 min (8 steps) on 16 vCPUs (AMD EPYC), summing to 54 min.", "Together these used 14 vCPU-hours."]}}